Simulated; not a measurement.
{"film": "amorphous In–Zn oxide (In:Zn = 1:1)", "defect": "one added H", "series": "Added H atoms in amorphous In–Zn oxide (In:Zn = 1:1), from site to site", "method": "Plane-wave PAW DFT in our DFT code, at the one k-point (¼, ¼, ¼) and at the film's own fixed lattice. r²SCAN found the structures, with the middle of a smooth cutoff at 330 eV in the searches and then at 540 eV. HSE06, DD-PBE0 and HISS are single points at those structures, at 510 eV. DD-PBE0 has 1/ε∞ = 0.248 of exact exchange, by the film's calculated ε∞, and HISS is a double range-separated hybrid. An even number of electrons was relaxed without spin, and then tested for a lower magnetic state in r²SCAN, but in the hybrids only at saddles with a narrow gap. \"HSE06, relaxed\" is no single point, but has each structure converged again in HSE06. At each charge DFT relaxed starting structures about the site, and for a full shell that stayed there a learned potential proposed more. The lowest form at the site was taken, which needn't be the lowest in the cell. Where hops were searched, it then settled, step by step, into any lower minimum that it reaches with its electrons kept, either over less than 0.2 eV or, if that minimum is no hop away, by a way no higher than its lowest hop. Values are for the settled form unless they say otherwise. H was searched throughout one sphere, of radius 3.5 Å about an O, so its forms lie at different places. At +1 it's a hydroxyl. At −1 it was searched as H⁻ on metal, and separately as a hydroxyl beside two electrons that metals trap within 4.2 Å of the H, and a level takes the lower of those in each method unless it says otherwise. That second search mostly began by drawing two metals together as the O between them made way. It had no learned potential, hops or settling, so how fast its form arises is unknown, and charge 0 wasn't started from it. A formation energy has the Fermi level at the conduction edge, counts O from ½O₂ and H from ½H₂ at rest, and has Kumagai and Oba's correction for a charge's images. A level (q/q′) is the Fermi level at which those charges tie. Levels are counted from the same method's conduction edge in the perfect cell, with its atoms at rest, so a negative one is in the gap and a positive one in the band. That edge is at Γ, from a 2×2×2 mesh. Electrons that spread over more than a quarter of the atoms are the band's, and give no value. Atoms' shares and charges, lengths and harmonic wavenumbers are r²SCAN's. A free energy adds the ideal gas and three modes for each atom that comes or goes, and no other change in the film's vibrations or edges. To see whether the glass itself had relaxed, each full shell's form was undone, with any missing O put back in the best of up to 25 holes. A form one hop away wasn't, and may include such a gain. It's the end of one of the lowest few hops, and others may end lower. In, Ga and Zn count as bonded to O within 2.65, 2.35 and 2.5 Å, and to H within 2.45, 2.2 and 2.25. A bond to O is broken or made if it passes that by 0.15 Å on both sides. Coordinates are in Å from the O, the vacant site, the H or the middle of two H.", "film's_making": "The film is modelled by 7 cubic, periodic and stoichiometric cells of 162 atoms, with no surface and no hydrogen of their own. A learned potential cooled each from a melt, at 10 K/ps from 1,900 to 700 K, at no pressure. 5 more of this film's cells were dropped for beginning to crystallise. r²SCAN relaxed the cells to zero pressure, though a cube keeps a shear stress of about 1 GPa, and aged them: it put a vacancy (neutral, and +2) or a proton at each O, or a hydride beside each metal atom, relaxed, undid that and relaxed again, and kept any form that was over 0.04 eV lower with no O–O or metal–metal bond. A wider search can still find lower ones. A sputtered or ALD film isn't made so, and its structure may differ.", "known_errors": "At 34 sites r²SCAN's search was repeated with twice the effort and another seed. Of their 60 forms, 49 kept their energy within 0.05 eV. Seven came out lower, by up to 0.4 eV (about 30% of r²SCAN's gap), and four higher, by up to 0.75. Forms in five compositions were relaxed again in cells eight times as large, in r²SCAN at the lower cutoff and with no new search. Some bare vacancies then gave their electrons to the band, and fell by 0.4 to 1.5 eV (30% of r²SCAN's gap or more), so the small cell can hold forms that a film wouldn't. They were all three neutral ones whose filled level lay within 0.3 eV of the conduction edge, three of 13 from there to 0.7, and seven of nine at +1 within 0.6, but none of 13 deeper forms. With electrons kept at the defect, 39 levels moved by 0.05 eV (root mean square; 4% of that gap), and 81 formation energies by 0.06, but 20 others, in which more than five atoms move over 0.5 Å, by 0.18 (15%). At the same structures, 16 r²SCAN levels differed in VASP by 0.04 eV, and 40 formation energies by 0.07 (root mean squares; 3 and 5% of the gap). From each method's conduction edge, 29 levels lay on average 0.57 eV higher in r²SCAN than in the RPA with G₀W₀'s edge, and 0.40 higher in HSE06 (19 and 14% of G₀W₀'s gap). DD-PBE0's and HISS's differed from the RPA's by 2 and 5% of it (root mean squares), though their gaps are 17% wider. Those tests were made before the hydroxyl was searched at −1. With about twice the starts its energy stayed within 0.05 eV at 17 of 24 sites, fell at six, by up to 0.3 eV (about 25% of r²SCAN's gap), and rose at one, by 0.4. A site then also starts from the whole cell's other minima, which lowered about one in eight, by a median of 0.3 eV and up to 1.2. Others may be missed by as much. In cells eight times as large, 20 forms with two electrons trapped beside one H were relaxed again too. Five of the nine whose filled level lay over r²SCAN's conduction edge or within 0.3 eV of it gave them to the band, but none of 11 deeper ones. With their electrons kept, their levels moved by 0.05 eV (root mean square; 3% of r²SCAN's gap). With the hydroxyl, 13 r²SCAN levels differed in VASP by 0.02 eV (2% of the gap), and 11 lay on average 0.57 eV over the RPA's, HSE06's 0.36 over, DD-PBE0's 0.04 under and HISS's 0.06 over (19, 12, 1 and 2% of G₀W₀'s gap). The correction for images puts its whole charge at the H, which by a model of two point charges lowers its level by about 0.02 eV.", "lab_check": "We found no measured thermodynamic level or formation energy of this defect in an amorphous film, so those and their trends with composition are unchecked. r²SCAN and HSE06 make H a shallow donor in crystalline ZnO, In₂O₃ and β-Ga₂O₃, as H or muonium is observed to be, while DD-PBE0 and HISS put its (+1/−1) level 0.3 eV under β-Ga₂O₃'s conduction edge. In dense amorphous InGaZnO₄ each method makes the lowest H⁺ stabler than the lowest H⁻ up to the conduction edge, in all eight cells, and in HSE06 no neutral atom was stable at any of 58 sites, as measured carriers and muons imply. A hydroxyl beside two trapped electrons, which was searched after that check, is stabler than the cell's lowest H⁺ at the edge in one of them in DD-PBE0 and HISS, and in none in r²SCAN or HSE06. With no bar set, H⁻'s filled level there (at the 50 or so sites where it stood out from the valence band) was on average 27% shallower in HSE06 than a measured state that grows with H but may be OH's, and 3 to 6% deeper in HISS and DD-PBE0. Five of hydrogen's harmonic wavenumbers in crystalline ZnO and In₂O₃ were 5.3% from measured ones in r²SCAN (root mean square, with the stretches' anharmonicity taken out), which just misses our bar of 5%. HSE06's gap of amorphous InGaZnO₄ is 21% under measured ones, and DD-PBE0's and HISS's are 8 to 9% over.", "cell": {"atoms": "In36 Zn36 O90", "side_Å": 12.78, "film's_density_g/cm³": 6.32}, "site": "cell 6, site 148, an O that was chosen at random, apart from its cell's others", "cell's_gap_eV": {"r²SCAN": 0.87, "HSE06": 1.94, "DD-PBE0": 2.61, "HISS": 2.83, "HSE06, relaxed": 2.01}, "calculated_static_permittivity_in_the_correction": 14.6, "charges": [{"charge": "+1", "starting_structures": "54, of which 13 went to another place or bonding", "hydrogen_is": "a hydroxyl", "hydrogen": [{"nearest_O_Å": 0.987, "next_O_Å": 1.81, "between_those_O_Å": 2.77, "nearest_O's_metals": "In at 2.19 Å (5 O), In at 2.27 Å (6 O), In at 2.29 Å (6 O)", "Bader_charge_e": 0.62}], "from_the_chosen_site_Å": 2.86, "film's_change": {"furthest_move": "Zn by 1.06 Å", "move_over_0.5_Å": "2 Zn, 1 In and 1 O", "bonds_broken": "1 In–O and 2 Zn–O", "bonds_made": "2 In–O and 2 Zn–O"}, "atoms_within_3.5_Å_xyz": "H 0.00 0.00 0.00; O -0.96 -0.01 0.23; O 1.74 0.50 -0.10; In -1.08 1.73 1.57; In 2.13 -1.52 -0.61; O 0.60 0.90 2.53; O 0.48 -2.75 -0.46; In -2.35 0.56 -1.50; O -0.85 1.76 -2.15; In -2.35 -1.46 1.29; Zn 0.37 -1.10 2.82; Zn 2.01 1.71 -1.54; O 2.00 -1.66 1.68; O -1.50 -1.17 -2.54; In 2.71 0.43 1.71; Zn -1.26 -2.63 -1.42; O 2.18 -0.78 -2.60", "H's_wavenumbers_cm⁻¹": [3303, 945, 870], "formation_energy_eV": {"r²SCAN": -1.32, "HSE06": -1.19, "DD-PBE0": -0.89, "HISS": -0.87, "HSE06, relaxed": -1.14}, "of_which_the_images'_correction_in_r²SCAN_eV": 0.1}, {"charge": "0", "searched_without": "any start from the hydroxyl beside trapped electrons, which with one electron may be a form too, and the lowest", "starting_structures": "2, of which 1 trapped their charge elsewhere in the film and 1 gave electrons to the conduction band", "no_form": "r²SCAN found none here, and the hybrids weren't tried."}, {"charge": "−1", "searched_as": "H⁻ on metal", "starting_structures": "45, of which 6 went to another place or bonding and 15 gave electrons to the conduction band", "hydrogen_is": "H on metal", "hydrogen": [{"nearest_O_Å": 2.595, "its_metals": "Zn at 1.70 Å (3 O), Zn at 1.71 Å (3 O), Zn at 2.13 Å (5 O)", "Bader_charge_e": -0.44}], "from_the_chosen_site_Å": 2.93, "film's_change": {"furthest_move": "Zn by 2.09 Å", "move_over_0.5_Å": "2 Zn, 2 O and 1 In", "bonds_broken": "1 In–O and 4 Zn–O", "bonds_made": "3 In–O and 3 Zn–O"}, "atoms_within_3.5_Å_xyz": "H 0.00 0.00 0.00; Zn 0.87 1.09 -0.97; Zn -1.60 0.50 -0.33; Zn -0.35 -1.55 1.42; O -1.89 -1.15 -1.36; O -1.01 -0.05 2.52; O 1.71 -1.59 1.52; O 0.12 2.79 -0.34; O 2.72 0.91 -0.44; O -1.50 1.47 -2.21; O 1.19 0.22 -2.86; O -2.69 1.75 0.65; In -1.01 -0.29 -3.26; O -0.24 -3.39 0.43; Zn -1.27 3.01 1.13; In 3.35 -0.66 0.72", "H's_wavenumbers_cm⁻¹": [1340, 1195, 614], "formation_energy_eV": {"r²SCAN": 1.8, "HSE06": 1.71, "DD-PBE0": 1.4, "HISS": 1.37, "HSE06, relaxed": 1.67}, "of_which_the_images'_correction_in_r²SCAN_eV": 0.08, "a_lower_form_one_hop_away": {"hop": "H moves among the metals", "barrier_in_r²SCAN_eV": 0.77, "formation_energy_eV": {"r²SCAN": 1.7, "HSE06": 1.57, "DD-PBE0": 1.27, "HISS": 1.2, "HSE06, relaxed": 1.53}}, "to_add_for_a_free_energy_eV": {"for its H, against 0.05 bar of H₂": {"100 °C": 0.31}}}, {"charge": "−1", "searched_as": "a hydroxyl beside two trapped electrons", "starting_structures": "95, of which 66 gave electrons to the conduction band, 4 went to another place or bonding and 7 trapped their charge elsewhere in the film. The structure given was relaxed from a minimum of another search in this cell", "hydrogen_is": "a hydroxyl", "hydrogen": [{"nearest_O_Å": 0.963, "next_O_Å": 2.48, "between_those_O_Å": 3.12, "nearest_O's_metals": "In at 2.18 Å (6 O), In at 2.22 Å (5 O), In at 2.44 Å (6 O)", "Bader_charge_e": 0.56}], "trapped_electrons": {"of_the_highest_filled_level": "In with 3 O has 17% (and gains 0.80 e), In with 4 O has 8% (and gains 0.34 e)", "closest_of_those_metals": "In–In at 2.90 Å, against 3.07 in the perfect film"}, "from_the_chosen_site_Å": 2.61, "film's_change": {"furthest_move": "O by 2.80 Å", "move_over_0.5_Å": "5 O, 3 In and 3 Zn", "bonds_broken": "3 In–O and 5 Zn–O", "bonds_made": "3 In–O and 5 Zn–O"}, "atoms_within_3.5_Å_xyz": "H 0.00 0.00 0.00; O -0.88 0.20 0.34; O 0.87 -2.31 -0.29; In 2.46 -0.95 -0.02; Zn -0.90 -2.28 -1.18; In -2.21 1.08 -1.20; O -0.52 2.08 -1.81; In -2.10 -1.17 1.51; O -0.80 -1.07 -2.61; In 2.07 1.50 1.49; O 0.40 0.92 2.79; In -1.11 2.09 1.87; O 2.43 -0.20 -2.10; O 2.16 -1.59 2.01; O 0.65 3.07 1.25; Zn 0.63 -0.96 3.18; Zn 2.47 1.82 -1.53", "H's_wavenumbers_cm⁻¹": [3752, 639, 528], "trapped_electrons'_Kohn–Sham_level_eV": {"r²SCAN": -0.42, "HSE06": -1.07, "DD-PBE0": -1.71, "HISS": -1.63, "HSE06, relaxed": -1.15}, "formation_energy_eV": {"r²SCAN": 1.29, "HSE06": 1.05, "DD-PBE0": 0.75, "HISS": 0.8, "HSE06, relaxed": 1.03}, "of_which_the_images'_correction_in_r²SCAN_eV": 0.06, "relaxed_at_+1,_in_r²SCAN_at_the_lower_cutoff": {"over_the_form_given_at_+1_eV": -0.03, "film's_furthest_atom_from_its_first_place_Å": 1.55}}], "level_(+1/−1)_from_the_conduction_edge_eV": {"r²SCAN": 1.3, "HSE06": 1.12, "DD-PBE0": 0.82, "HISS": 0.84, "HSE06, relaxed": 1.08}, "that_level_with_each_form_at_−1_eV": {"searched as H⁻ on metal": {"r²SCAN": 1.56, "HSE06": 1.45, "DD-PBE0": 1.15, "HISS": 1.12, "HSE06, relaxed": 1.41}, "searched as a hydroxyl beside two trapped electrons": {"r²SCAN": 1.3, "HSE06": 1.12, "DD-PBE0": 0.82, "HISS": 0.84, "HSE06, relaxed": 1.08}}, "that_level_with_the_lower_forms_one_hop_away_eV": {"r²SCAN": 1.3, "HSE06": 1.12, "DD-PBE0": 0.82, "HISS": 0.84, "HSE06, relaxed": 1.08}, "stable_charge_at_the_conduction_edge,_before_any_hop": {"r²SCAN": "+1", "HSE06": "+1", "DD-PBE0": "+1", "HISS": "+1", "HSE06, relaxed": "+1"}, "those_methods_agree_on_it": true, "notes": ["In the first form at −1, the film doesn't go back once the defect is undone, but in r²SCAN stays 0.66 eV over where it began.", "In the second form at −1, the film doesn't go back once the defect is undone, but in r²SCAN stays 0.34 eV over where it began."], "note_on_the_runs": "A run of rough relaxations has up to four, with the time of all and the steps of the longest.", "run_times": ["rough r²SCAN relaxations of a search, in our DFT code, 32 runs (162 to 163 atoms): 49 to 520 s each on 8 vCPUs (AMD EPYC, Intel Xeon).", "relaxations with a learned potential, and not DFT, 2 runs (163 atoms): 6 s each on one shared H100.", "r²SCAN relaxation and single point, in our DFT code, 7 runs (162 to 163 atoms): 142 to 282 s each on 8 vCPUs (AMD EPYC).", "single points in HSE06, DD-PBE0, HISS, with the search for lower states, in our DFT code, 3 runs (162 to 163 atoms): 36 to 38 s each on one H200.", "HSE06 relaxation and single point, in our DFT code, 3 runs (162 to 163 atoms): 18 to 25 s each on one H200.", "r²SCAN force constants by finite differences, in our DFT code, 3 runs (163 atoms): 258 to 499 s each on 8 vCPUs (AMD EPYC).", "the molecule H₂ in each method, in our DFT code (2 atoms): 56 s on one H200.", "rough r²SCAN relaxations of a search, in our DFT code, 26 runs (162 to 163 atoms): 181 to 2,868 s each on 4 vCPUs (AMD EPYC, Intel Xeon).", "single points in HSE06, DD-PBE0, HISS, with the search for lower states, in our DFT code (163 atoms): 44 s on one H100.", "HSE06 relaxation and single point, in our DFT code (163 atoms): 31 s on one H100.", "single points in r²SCAN, HSE06, DD-PBE0, HISS, with the search for lower states, in our DFT code (162 atoms): 113 s on one H200.", "single points in HSE06, with the search for lower states, in our DFT code (162 atoms): 34 s on one H200."]}